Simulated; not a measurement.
{"formula": "Na4Tb3PuS8", "space_group": "R-3m", "property": "relaxed structure and formation energy", "method": {"name": "r²SCAN", "program": "Our DFT code, and our DFT code for spin–orbit coupling", "known_error": "On compounds of Pa to Cm in our tests, with or without rVV10, it missed over 50 measured formation enthalpies by 0.07 to 0.08 eV per atom and 147 volumes by 2.2% on average."}, "notes": ["A learned potential took the relaxation's first steps, and DFT finished it. No distortion of lower symmetry was looked for, except any that an order of spins or orbitals brings, so the crystal may be unstable against one.", "The values with spin–orbit coupling rest on a further run, with no atom moved and the spins started along c. All the others leave it out. With Pa to Cm we haven't tested the coupling's effect on the formation energy against measurement, and it can differ much between functionals and between programs.", "The hull is built from a list of measured and predicted phases of these elements, in the same method. Most of those were relaxed by a learned potential and then loosely by DFT, which in a few left the potential's cell as it was.", "The density takes Pu's mass number as 244.", "A label such as Na1 counts that element's sites, in the structure's order.", "Our list of phases has no other structure of this formula, so none was compared.", "Tb is calculated as trivalent, with its 4f electrons held in the core, so their moment and levels are left out. Its PAW file is pslibrary's, regenerated with an added f projector that was set by agreement with VASP.", "A partly filled 5f shell has several states in r²SCAN, and a calculation can end in one that is up to 0.1 eV per atom above the lowest, with another gap and another ranking of the magnetic orders.", "The moments on plutonium are the spins alone, without the orbital moment, which opposes the spin and is usually as large or larger. The real moments on plutonium, and their order, may be quite different, or they may vanish. With five 5f electrons plutonium's real moment is about 1 μB at most, and with six it is zero, so a larger spin here doesn't mean a larger real moment.", "Plutonium has no stable isotope, so this crystal is radioactive.", "With spin–orbit coupling a gap in r²SCAN is usually too narrow, so it needn't be nearer the real one than the gap without.", "r²SCAN can choose the wrong magnetic order, or give one to a crystal that really has none."], "caution": "Some of these results are doubtful; see the notes after them.", "structure": {"cell": {"a": 8.031, "c": 19.836}, "sites": [["Na", "3a", 0, 0, 0], ["Na", "9e", 0.5, 0, 0], ["Tb", "9d", 0.5, 0, 0.5], ["Pu", "3b", 0, 0, 0.5], ["S", "6c", 0, 0, 0.2431], ["S", "18h", 0.1646, 0.8354, 0.0901]], "relaxed_in": "r²SCAN", "before_relaxation": {"source": "a calculated one from the Alexandria database", "space_group": "R-3m", "cell": {"a": 8.04, "c": 20}, "sites": [["Na", "3a", 0, 0, 0], ["Na", "9e", 0.5, 0, 0], ["Tb", "9d", 0.5, 0, 0.5], ["Pu", "3b", 0, 0, 0.5], ["S", "6c", 0, 0, 0.2427], ["S", "18h", 0.1657, 0.8343, 0.0909]]}}, "values": {"formation_energy_eV_per_atom": -2.087, "energy_above_hull_meV_per_atom": 1, "band_gap_eV": 0.98, "density_g_per_cm3": 4.81, "volume_Å3_per_atom": 23.08, "magnetic_order_without_4f_moments": "antiferromagnetic", "kind_of_order_is_decided_in_this_method": false, "net_moment_without_4f_moments_μB_per_formula_unit": 0.0, "formation_energy_with_spin_orbit_eV_per_atom": -2.083, "band_gap_with_spin_orbit_eV": 0.77, "dimensions_of_bonding": 3, "is_polar": false, "nearest_neighbours_Å": {"Tb–S": 2.76, "Pu–S": 2.8, "Na–S": 2.9}, "neighbours": {"Na1": "6 S at 2.90 Å [NaS₆ octahedron, angles 86 to 94°]", "Na2": "6 S (2 at 2.93 and 4 at 2.94 Å) [NaS₆ octahedron, angles 86 to 94°]", "Tb": "6 S (4 at 2.76 and 2 at 2.77 Å) [TbS₆ octahedron, angles 87 to 93°]", "Pu": "6 S at 2.80 Å [PuS₆ octahedron, angles 87 to 93°]", "S1": "3 Tb at 2.77 Å and 3 Na at 2.93 Å", "S2": "2 Tb at 2.76 Å, 1 Pu at 2.80 Å and 3 Na (1 at 2.90 and 2 at 2.94 Å)"}, "lowest_mixture_of_other_formulas": [{"formula": "NaTbS2", "space_group": "R-3m", "share_of_atoms": 0.75, "formation_energy_eV_per_atom": -2.138, "structure_is_from": "the Materials Project"}, {"formula": "NaPuS2", "space_group": "R-3m", "share_of_atoms": 0.25, "formation_energy_eV_per_atom": -1.938, "structure_is_by_analogy": true}], "energy_above_that_mixture_meV_per_atom": 1}, "notes_on_the_results": {"notes": ["Through its 6 S, Na1 shares edges with 6 Na and 6 Tb, and corners with 6 Pu. Through its 6 S, Na2 shares edges with 6 Na, 4 Tb and 2 Pu, and corners with 6 Tb. Through its 6 S, Tb shares edges with 6 Na, 4 Tb and 2 Pu, and corners with 6 Na. Through its 6 S, Pu shares edges with 6 Na and 6 Tb, and corners with 6 Na.", "The formation energy is relative to bcc Na, hcp Tb (with weak ferromagnetic 5d moments in r²SCAN; another order or stacking of that metal may lie slightly lower), distorted δ-Pu (not its usual form, antiferromagnetic in r²SCAN, unlike the real metal) and orthorhombic S₈.", "Formation energies here have false steps from one lanthanide to the next. The energy above the hull mostly cancels these steps. These calculations overstate the lanthanides' contraction. In our r²SCAN tests against measured cells, insulators' volumes were typically 2% too large with Pr or Nd and 1 to 2% too small with Dy to Tm, against 0.5% too large with Y, La or Lu.", "The magnetic order is undecided, since the lowest states are too close to rank with confidence.", "Whether the band gap is direct is left open, since the calculated cell, of 32 atoms, is nearly 8 copies of a smaller one, whose bands it folds together. r²SCAN puts the filled 5f levels of plutonium too high and the empty ones too low, so the real gap may be much wider than r²SCAN's.", "The earlier builds can't add it with PAW files that hold 4f electrons in the core. The runs started from the ground state's moments, but not from its filling of the f orbitals, and may have ended in another. The two runs' gaps are 0.91 eV with the coupling and 1.12 eV without it, and the gap that is given adds that change to the ground state's own. The run with the coupling was started afresh, and also from the state without it. They ended up to 0.3 meV per atom apart, and the lowest is given, though there may be lower states. That one has probably filled other f orbitals than the run without the coupling, so its changes include that. The spins' common axis was held where it started, and another may be lower in energy."]}, "run_times": {"relaxation_and_ground_state": ["The learned potential PET-OMat, first guess at the structure, which DFT may not use (16 atoms): 8 s on 4 vCPUs (AMD EPYC).", "Our DFT code, r²SCAN single point, 5 runs (16 atoms, spin-polarised): from 19 s (3×3×3 k-mesh) to 36 s (98 k-points, light settings) on 4 vCPUs (AMD EPYC), summing to 2.2 min.", "Our DFT code, r²SCAN single point, 10 runs (spin-polarised): from 15 s (16 atoms, 128 k-points, light settings) to 1.8 min (32 atoms, 64 k-points) on 16 vCPUs, summing to 7.1 min.", "Our DFT code, r²SCAN relaxation, 3 runs (spin-polarised): from 74 s (16 atoms, 5×5×5 k-mesh, 7 steps) to 1.9 min (16 atoms, 48 k-points, 9 steps) on 16 vCPUs (AMD EPYC), summing to 4.5 min.", "Our DFT code, r²SCAN single point with band energies, 2 runs (32 atoms, 64 k-points, spin-polarised): 2.3 min (bands at 17 k-points) and 8.5 min (bands at 77 k-points) on 16 vCPUs (Intel Xeon).", "Our DFT code, r²SCAN single point with band energies (32 atoms, 18 k-points, bands at 9 k-points, spin-polarised): 69 s on 16 vCPUs (Intel Xeon).", "Our DFT code, r²SCAN+SOC single point with band energies, 2 runs (32 atoms, 18 k-points, bands at 9 k-points, with a search for the band edges over many further k-points): 2.1 min and 2.9 min (after an SCF without the coupling) on 16 vCPUs (Intel Xeon).", "Together these used 7.8 vCPU-hours."]}}